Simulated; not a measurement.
{"material": "amorphous Hf₅₃Zr₂₆Al₁₃Ba₈ oxynitride with 28% N", "nominal_atomic_percent": {"Al": 4.95, "Ba": 3.05, "Hf": 20.17, "N": 17.34, "O": 44.59, "Zr": 9.9}, "how_its_cells_were_made": "The learned potential PET-MAD-S 1.6 cooled 6 melts of about 99 atoms (starting temperature 4400 to 4500 K) at 97 to 99 K/ps, with its pressure corrected to DFT's, to 45% of their starting temperature, and then to 300 K in a few ps. VASP, in r²SCAN+rVV10 without spin, then relaxed each glass's atoms and volume at 0 K. Springs kept the hot anions from pairing. So fast a quench leaves more disorder than a real glass has, and the composition may really crystallise or unmix.", "cell": "Number 4 of 6. One cell's values scatter about the glass's.", "atoms_in_the_cell": {"Al": 5, "Ba": 3, "Hf": 19, "N": 17, "O": 43, "Zr": 10}, "structure": {"method": "A learned potential's quench, last relaxed in r²SCAN+rVV10 by our DFT code.", "cubic_cell_side_angstrom": 10.875, "positions_angstrom": {"Al": [[1.63, 9.75, 2.31], [9.57, 5.46, 9.44], [3.93, 0.09, 1.16], [1.02, 6.43, 7.95], [2.57, 2.0, 3.8]], "Ba": [[9.53, 8.75, 7.64], [3.92, 5.96, 9.84], [2.15, 9.9, 9.16]], "Hf": [[4.76, 10.73, 6.97], [8.98, 5.11, 6.35], [2.45, 2.86, 7.55], [6.7, 8.98, 2.13], [7.56, 1.45, 7.56], [5.89, 3.83, 6.65], [2.24, 3.37, 0.47], [4.57, 1.83, 9.66], [9.59, 9.78, 0.48], [0.02, 1.75, 2.36], [3.78, 6.11, 2.73], [5.18, 3.23, 1.95], [8.78, 10.28, 4.52], [6.62, 6.54, 4.21], [7.8, 6.41, 0.62], [3.4, 5.76, 6.14], [10.26, 1.79, 9.79], [6.03, 9.35, 9.63], [8.09, 4.12, 2.95]], "N": [[4.67, 8.89, 8.15], [6.05, 2.33, 0.24], [1.55, 2.49, 5.27], [9.59, 0.78, 1.1], [5.31, 7.64, 2.85], [4.71, 7.28, 5.34], [3.1, 3.26, 9.5], [3.52, 1.14, 7.89], [10.14, 6.0, 7.82], [6.01, 1.75, 6.15], [9.99, 3.47, 2.89], [5.14, 5.67, 7.46], [8.09, 6.16, 2.81], [8.24, 1.61, 9.64], [7.38, 4.38, 1.02], [4.36, 2.07, 3.51], [8.72, 0.31, 6.33]], "O": [[1.69, 0.52, 3.05], [2.82, 7.05, 1.24], [7.7, 8.47, 3.96], [1.39, 7.35, 9.43], [3.66, 1.84, 0.9], [7.51, 10.84, 2.98], [2.11, 5.1, 7.6], [10.12, 5.94, 4.82], [1.69, 7.46, 6.61], [5.44, 4.98, 3.22], [6.25, 0.18, 8.42], [6.96, 2.39, 2.84], [4.64, 10.7, 10.45], [0.79, 2.01, 0.37], [7.76, 5.62, 9.56], [10.38, 10.33, 9.64], [5.73, 10.14, 5.14], [9.76, 6.63, 10.79], [6.26, 7.79, 0.25], [7.64, 6.8, 6.09], [10.13, 0.79, 4.05], [5.84, 3.06, 8.59], [3.87, 3.76, 6.21], [2.51, 10.02, 0.88], [3.8, 4.59, 1.3], [7.32, 8.36, 8.5], [9.68, 3.76, 9.87], [0.48, 2.05, 8.03], [1.27, 5.01, 10.85], [8.6, 8.26, 1.53], [5.0, 10.32, 2.44], [1.71, 3.14, 2.65], [0.63, 10.49, 6.57], [3.23, 9.92, 5.77], [7.22, 4.52, 5.0], [2.54, 5.5, 4.25], [2.32, 8.74, 3.59], [10.07, 3.53, 5.68], [7.93, 3.6, 7.43], [0.33, 6.19, 2.49], [7.41, 10.15, 0.34], [10.31, 8.87, 4.62], [0.18, 8.91, 1.68]], "Zr": [[7.54, 1.18, 1.01], [4.33, 8.99, 4.19], [5.96, 1.13, 4.2], [10.77, 1.56, 6.01], [1.42, 9.09, 5.49], [5.93, 7.45, 7.14], [9.76, 7.32, 3.26], [0.94, 6.81, 0.6], [0.51, 4.35, 4.13], [7.43, 3.57, 9.9]]}}, "density": {"method": "The volume that VASP's r²SCAN+rVV10 gave after the learned potential's quench.", "known_error": "It was 4% from the measured density (root mean square) in 45 oxide glasses and dense films.", "g_per_cm3": 7.46}, "thermal_conductivity": {"method": "Calculated by the harmonic theory of Allen and Feldman, in r²SCAN+rVV10 without spin, by our plane-wave PAW DFT code. That relaxed the cell's atoms again at its volume, to 0.003 eV/Å, and found its force constants by perturbation theory, at 500 eV and Γ. They were interpolated to 4×4×4 wavevectors, with the long-ranged forces of the Born charges. A mode's diffusivity sums its couplings to the others by the heat flux, and we gave that sum's delta function a Gaussian's standard deviation of 1.2 meV, which is four spacings of the lower half of the modes. The modes have Bose–Einstein statistics, and the structure is frozen at every temperature. Anharmonicity, the long free paths of sound waves, any electrons' heat and a film's interfaces are left out.", "known_error": "It usually reads low, and it failed its check on films. For about 55 bulk oxide glasses at room temperature, it gave a median 0.8 of the measured value, and 0.65 to 1.1 for eight in ten. About a quarter of those were measured as diffusivities, which we multiplied by our own heat capacities. For 19 oxide and nitride films the median was 0.8 too, but that range was 0.5 to 1.6, and it predicted the changes between one laboratory's films no better than assuming none. In–Zn and In–Ga–Zn oxides read 0.45 to 0.75, and no oxide of Hf or Zr could be checked. Other temperatures are nearly unchecked, and the cold values can be much lower still, as Si₃N₄'s was at 100 K.", "at_300_k_w_per_m_k": 0.777, "along_x_y_and_z_at_300_k_w_per_m_k": [0.756, 0.796, 0.779], "by_temperature_w_per_m_k": {"100 K": 0.385, "150 K": 0.53, "200 K": 0.639, "250 K": 0.719, "300 K": 0.777, "400 K": 0.85, "500 K": 0.892, "600 K": 0.917}}, "dielectric_response": {"method": "Perturbation theory in r²SCAN+rVV10 by our DFT code, on a shifted 2×2×2 mesh, with the ions' part from the harmonic modes at Γ. One soft mode can dominate that part in a cell.", "known_error": "These weren't themselves checked against measurements. In 356 oxide cells both constants were a median 2% above those of a method in VASP, whose static constant erred by about 25% against measured oxides. That one was 1.6 to 1.8 times too high for five of nine films with much La or Zr, and only 0.4 to 0.6 of the four highest measured constants, those of Nb₂O₅, SrTa₂O₆, LaLuO₃ and a bismuth borate.", "electronic_dielectric_constant": 4.97, "static_dielectric_constant": 20.1, "mean_born_charges_e": {"Al": 2.92, "Ba": 2.84, "Hf": 4.76, "N": -3.13, "O": -2.52, "Zr": 4.81}}, "run_times": ["r²SCAN+rVV10 relaxation, perturbation theory with a field and Allen–Feldman sums in our DFT code (97 atoms): 701 s on 16 vCPUs (AMD EPYC)."]}